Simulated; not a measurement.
{"formula": "SrNi4In", "space_group": "F-43m", "property": "orbital make-up of the electronic states", "method": {"name": "r²SCAN, with Löwdin's projections of the states", "program": "our DFT code", "known_error": "In our tests on 61 crystals, our DFT code and VASP agreed within 0.05 eV on a centre and 1 point on a share nine times in ten, but another choice of orbitals often changes a share by 10 to 60% of itself, and typically moves a centre by 0.1 eV, or by 0.3 for an early metal's d and 0.7 for a metal's p."}, "notes": ["Our DFT code projects the states on free atoms' orbitals, made orthogonal by Löwdin's method, and our own script averages over energy, so counts and shares are approximate.", "A shell's centre is the mean energy of the middle 80% of its filled states, over all its element's atoms, and its marks are the means around their 10% and 90% points. Its count includes its share of the bonds, so a formally empty shell has one too.", "Energies are from the Fermi level, and states are counted down to −12 eV, or −17 for In 5s and In 5p. A shell may have gaps between its marks, so its centre is a mean and needn't be a level. Weight in a distant band can pull a mark far out, and the centre too.", "Densities of states are of both spins, and are converged to about 5%, except beside narrow peaks and in dips. Those at the Fermi level are averaged over about 0.1 eV, so beside a steep edge they take in its tail.", "The rest of the states lies in shells that aren't named, such as most elements' outer s, or in no orbital, as between the atoms. Most metals' empty p shells aren't projected on, so their neighbours' counts and shares take in part of that weight.", "The empty d shell of Sr is projected on for the shares, and not for the counts.", "The d shell of Sr is wide enough to take in part of the neighbours' states, so its weight at the Fermi level can be too high.", "These states are calculated without spin–orbit coupling, which would split In 5p."], "caution": "The crystal's structure or ground state is in some doubt; see the notes after the results.", "structure": {"cell": {"a": 7.127}, "sites": [["Sr", "4a", 0, 0, 0], ["Ni", "16e", 0.623, 0.623, 0.623], ["In", "4c", 0.25, 0.25, 0.25]], "relaxed_in": "r²SCAN", "starting_structure": "a calculated one from the Alexandria database"}, "values": {"filled_shells": {"Ni 3d": {"electrons_per_atom": 8.9, "centre_eV": -1.54, "lower_mark_eV": -2.9, "upper_mark_eV": -0.5}, "In 5s": {"electrons_per_atom": 1.4, "centre_eV": -5.86, "lower_mark_eV": -7.4, "upper_mark_eV": -1.7}, "In 5p": {"electrons_per_atom": 2.4, "centre_eV": -3.1, "lower_mark_eV": -5.2, "upper_mark_eV": -1.2}}, "states_at_the_fermi_level_per_eV_per_atom": 0.51, "mean_states_per_eV_per_atom_in_ranges_from_the_fermi_level": {"−1.5 to 0 eV": 2.17, "−0.3 to 0 eV": 0.91, "0 to 0.3 eV": 0.51, "0 to 1.5 eV": 0.54}, "shares_at_the_fermi_level_percent": {"Ni 3d": 76, "In 5p": 5, "Sr 4d": 4, "In 5s": 2, "the rest": 12}, "states_at_the_fermi_level_per_eV_per_atom_of_its_element": {"Sr 4d": 0.12, "Ni 3d": 0.58, "In 5s": 0.074, "In 5p": 0.16}}, "ground_state": {"method": "r²SCAN", "program": "our DFT code", "energy_above_hull_meV_per_atom": 167, "magnetic_order": "ferromagnetic"}, "notes_on_the_results": {"notes": ["Within 1.5 eV of the Fermi level the density of states, per eV and atom and averaged over about 0.1 eV, is highest (3.35) at −0.90 eV. It stays above half of that from −2.58 to −0.28 eV, which reaches beyond those 1.5 eV. Within 1.5 eV of the Fermi level it is lowest (0.22) at the upper end of that range.", "The remaining notes are on the crystal's structure and ground state.", "DFT often gives a metal weak moments that the real one lacks, so this one's may not be real."]}, "run_times": {"this_property": ["Our DFT code, r²SCAN single point with density of states, 2 runs (6 atoms, 9×9×9 k-mesh, 16×16×16 k-mesh for the density of states, spin-polarised): 81 to 91 s each on 4 vCPUs (AMD EPYC).", "Of these, the runs added for the analysis of the shells (methods run: r²SCAN) used 6.1 vCPU-minutes.", "Of these, the runs added for the analysis of the Fermi level (methods run: r²SCAN) used 5.4 vCPU-minutes.", "A calculation may also rest on runs that weren't added for it."]}}